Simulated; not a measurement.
{"fragment": "NHN", "formula": "HN2", "face": "TiN(100)", "about": "Part of a network of reactions for the thermal atomic layer deposition of TiN on itself. The slab was cut from the crystal at rev-vdW-DF2's lattice (a = 4.230 Å), and is 6.4 Å thick, with its lowest 50% of atoms held and N and Ti outermost. In rev-vdW-DF2 it had the lowest surface energy of 6 endings with the film's own formula, of 6 low-index faces that aren't polar, each in its smallest cell. In rev-vdW-DF2's tests of this slab with Cl, CO and an adatom, a finer k-mesh than the energies' moved an energy of adsorption by up to 0.03 eV (1.4%), a wider cell (where the site was the same) by 0.010 eV (0.5%), and more held layers by 0.12 eV (6.2%), where the percentages are of those energies' mean size. Its low work function can bring the program's warning of density in the vacuum, but 7.5 Å more vacuum moved the energies of NH₃, NH₂ and Br by under 0.001 eV (0.1% of their binding). Vibrations are taken on a rigid slab, so by the reduced mass the stretch of a bond to one of its N, other than H's, can be a quarter or more too low.", "method": "Plane-wave PAW DFT. rev-vdW-DF2 made the structures and vibrations, from starts that learned potentials proposed, and r²SCAN+rVV10, optB88-vdW and RPBE are single points on those structures. optB88-vdW is close kin to rev-vdW-DF2, so their agreement shows little, and RPBE has no dispersion, so it binds large fragments too weakly. A star marks what is adsorbed. Each fragment is alone in its cell on a clean face, where a film that grows is crowded and rough. Energies are electronic, with no zero-point energy unless they say so. The slab is Ti48N48, with its lowest 48 atoms held, in a cell of 1.07 nm² by 22.5 Å, with a dipole correction. Its k-mesh is 2×2 shifted for structures and 3×3 for energies, which are extrapolated from a Gaussian smearing of 0.2 eV. Each energy had a search for lower electronic states. rev-vdW-DF2's also tested for a magnet, and the other methods have spin only where it found one. Free molecules and solids were relaxed in rev-vdW-DF2 too, in cells and meshes of their own, and each method has one cutoff for them and the slab. Atoms count as bonded within 1.22 times the sum of their covalent radii plus 0.1 Å, and hollows of different stacking aren't told apart. Wavenumbers are with the slab held still, so by the reduced mass the stretch of a bond to one of its atoms is too low, by up to about half where that atom is much the lighter.", "search": "The learned potential PET-MAD relaxed 40 starts, which were made by docking it at random sites. It then tried 16 changes to the lowest. Another learned potential relaxed 96 more starts. DFT relaxed 5 of the proposed structures.", "known_errors": ["Against 9 binding energies of H, O and small molecules on Ru, Rh and Ir, derived from measurements, the mean absolute error was 0.33 eV (29% of the mean size) in rev-vdW-DF2, 0.49 (43%) in r²SCAN+rVV10, 0.33 (29%) in optB88-vdW and 0.29 (25%) in RPBE. In rev-vdW-DF2, all of them were too strong. RPBE's error is mostly that of NH₃ and two alkanes, which it binds too weakly or not at all. In rev-vdW-DF2, 7 differences between them of over 0.2 eV (0.61 on average) were 25% off, and 100% had the right sign. So rev-vdW-DF2 missed our pass mark (0.2 eV and 25%, with differences under 50% off and 85% right in sign). Trends between faces are barely tested. No measured case had a halogen, a precursor or a large ligand, or was on Mo or a compound.", "A random 75 early fragments were searched again, about three times as hard and from another seed. In rev-vdW-DF2 that found a state over 0.1 eV lower (3% of a mean formation energy) in 6 of them, by at most 0.8 eV. The larger ones among them had had about 50 to 65 starts on PET-MAD, where later ones have 112."], "formation_energy_eV": {"reaction": "2 NH3(g) → NHN* + 2.5 H2(g)", "rev-vdW-DF2": 1.89, "r²SCAN+rVV10": 2.01, "optB88-vdW": 1.71, "RPBE": 2.5, "range": "0.79 eV, 39% of their mean size (0.30 eV without RPBE)", "signs": "agree"}, "in_rev-vdW-DF2": {"bonded": "N to 1 Ti (×2)", "bonds_to_the_slab_Å": {"N1–Ti(s)": [1.97], "N2–Ti(s)": [2.15]}, "own_bonds_Å": {"N1–N2": 1.27, "N2–H3": 1.04}, "bader_charge_e": -0.79, "bader_charges_e": {"N1": -0.52, "N2": -0.59, "H3": 0.33}, "work_function_eV": {"clean": 3.17, "with_it": 3.45}, "d_band_centre_of_the_bonded_atoms_when_clean_eV": 0.79, "largest_move_of_a_slab_atom_Å": 0.27, "wavenumbers_cm-1": "177 231 363 368 395 600 1281 1324 3123", "poses_and_their_eV_above_it_on_the_structures_mesh": [["N to 1 Ti (×2)", 0.0], ["N to 1 Ti (×2)", 0.04], ["N to 1 Ti", 0.53], ["N to 1 Ti (×2)", 0.53]], "structure_Å": "N1 0.00 0.00 1.90; N2 1.06 -0.70 1.99; H3 1.35 -0.90 2.97; Ti(s) -0.70 0.46 0.11; Ti(s) 1.77 -1.18 0.02"}, "run_times": ["a search for a fragment's poses with the learned potential PET-MAD (99 atoms): 217 s on 16 vCPUs (Intel Xeon).", "relaxations with a learned potential, and not DFT (99 atoms): 17 s on one shared H100.", "rev-vdW-DF2 relaxation of a slab, 6 runs (96 to 99 atoms): 72 to 202 s each on 16 vCPUs (AMD EPYC, Intel Xeon).", "rev-vdW-DF2 single point on a slab, with a search for lower electronic states, 3 runs (96 to 99 atoms): 50 to 464 s each on 16 vCPUs (AMD EPYC, Intel Xeon).", "r²SCAN+rVV10 single point on a slab, with a search for lower electronic states, 2 runs (96 to 99 atoms): 131 s each on 16 vCPUs (AMD EPYC).", "optB88-vdW single point on a slab, with a search for lower electronic states, 2 runs (96 to 99 atoms): 105 to 106 s each on 16 vCPUs (Intel Xeon).", "RPBE single point on a slab, with a search for lower electronic states, 2 runs (96 to 99 atoms): 39 to 47 s each on 16 vCPUs (AMD EPYC, Intel Xeon).", "rev-vdW-DF2 force constants of an adsorbate by finite differences in the DFT code (99 atoms): 222 s on 16 vCPUs (AMD EPYC)."]}